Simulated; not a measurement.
{"formula": "C9H8BrN3O", "space_group": "P-1", "property": "band gap", "method": {"name": "HSE06, without phonons or spin–orbit coupling, but for the values that name the coupling", "program": "dft", "known_error": "In our tests on crystals of molecules or rare-gas atoms, HSE06's gap was 2 to 4.6 eV narrower than our G₀W₀'s and 3.8 narrower than one measured band gap, though 0.3 above one edge of absorption."}, "notes": ["HSE06's band edges were sought on its k-mesh, at points where the ground state's bands lie at or near their edges, and where its own levels pointed to a narrower gap. So a place that symmetry doesn't fix is usually taken from those bands, and is only rough.", "Coordinates of k are in the reciprocal axes of the conventional cell."], "values": {"band_gap_eV": 4.18, "gap_type": "indirect", "valence_top_at": "near k = (0.09, −0.52, 0.08)", "conduction_bottom_at": "zone-boundary point k = (0.5, 0, −0.5)", "least_direct_gap_eV": 4.26, "least_direct_gap_at": "zone-boundary point k = (0.5, 0, 0)", "band_gap_with_spin_orbit_eV": 4.17}, "structure": {"cell": {"a": 3.827, "b": 8.692, "c": 13.866, "alpha": 94.4, "beta": 96.48, "gamma": 96.09}, "sites": [["C", "2i", 0.0172, 0.3413, 0.234], ["C", "2i", 0.0013, 0.8085, 0.735], ["C", "2i", 0.0937, 0.0702, 0.2048], ["C", "2i", 0.1193, 0.3692, 0.1434], ["C", "2i", 0.1311, 0.8452, 0.6418], ["C", "2i", 0.201, 0.0967, 0.1149], ["C", "2i", 0.1946, 0.7142, 0.5701], ["C", "2i", 0.2081, 0.2458, 0.0848], ["C", "2i", 0.3258, 0.7775, 0.4804], ["H", "2i", 0.0492, 0.3658, 0.4492], ["H", "2i", 0.055, 0.563, 0.7206], ["H", "2i", 0.0795, 0.9544, 0.2291], ["H", "2i", 0.1244, 0.4841, 0.1182], ["H", "2i", 0.1345, 0.8454, 0.4439], ["H", "2i", 0.2763, 0.0027, 0.0687], ["H", "2i", 0.3862, 0.6446, 0.6053], ["H", "2i", 0.4281, 0.145, 0.5007], ["O", "2i", 0.1871, 0.9801, 0.6227], ["N", "2i", 0.3835, 0.6442, 0.4129], ["N", "2i", 0.3863, 0.3112, 0.7342], ["N", "2i", 0.5032, 0.6765, 0.3379], ["Br", "2i", 0.3327, 0.2797, 0.9593]], "relaxed_in": "r²SCAN+rVV10", "starting_structure": "a measured one from the Crystallography Open Database"}, "ground_state": {"method": "r²SCAN+rVV10", "program": "dft", "energy_above_hull_meV_per_atom": 375, "band_gap_eV": 3.36, "magnetic_order": "none"}, "notes_on_the_results": {"notes": ["The gap with spin–orbit coupling is HSE06's, less the 0.01 eV that the coupling takes from the gap in r²SCAN on this structure.", "The remaining notes are on the crystal's structure and ground state.", "Its volume ends 5% smaller than in the measured structure from which it began. The calculation leaves out thermal and zero-point expansion."]}, "run_times": {"this_property": ["HSE06 single point with band energies (44 atoms, 12 k-points, bands at 7 k-points): 25 s on 16 vCPUs (Intel Xeon).", "r²SCAN single point, 2 runs (44 atoms): 6 s (24 k-points) and 32 s (96 k-points) on 16 vCPUs.", "r²SCAN single point with band energies, 2 runs (44 atoms, 24 k-points): 15 s (bands at 59 k-points) and 26 s (bands at 98 k-points) on 16 vCPUs (Intel Xeon).", "r²SCAN+SOC single point with band energies (44 atoms, 24 k-points, with a search for the band edges over many further k-points): 14 s on 16 vCPUs (AMD EPYC).", "Together these used 31 vCPU-minutes.", "Of these, the runs added for a study of the band edges with spin–orbit coupling (methods run: r²SCAN, r²SCAN+SOC) used 25 vCPU-minutes.", "A calculation may also rest on runs that weren't added for it."]}}